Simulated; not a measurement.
{"formula": "RaGa(BO3)F2", "space_group": "P6_3/m", "property": "relaxed structure and formation energy", "method": {"name": "r²SCAN", "program": "dft", "known_error": "On oxides and halides in our tests, it missed measured formation enthalpies by 0.07 eV per atom and volumes by 1% on average."}, "notes": ["A learned potential took the relaxation's first steps, and DFT finished it. No distortion of lower symmetry was looked for, except any that an order of spins or orbitals brings, so the crystal may be unstable against one.", "The values with spin–orbit coupling rest on a further run, with no atom moved. All the others leave it out.", "The hull is built from a list of measured and predicted phases of these elements, in the same method. Most of those were relaxed by a learned potential and then loosely by DFT, which in a few left the potential's cell as it was.", "Our list of phases has no other structure of this formula, so none was compared.", "Nearly all the compounds of Ra from which the hull is built are copies of like elements' compounds, so a missing competing phase is likelier than usual.", "Radium has no stable isotope, so this crystal is radioactive.", "The gap in r²SCAN is typically 20 to 30% too narrow, by our tests."], "values": {"formation_energy_eV_per_atom": -3.03, "energy_above_hull_meV_per_atom": 0, "cohesive_energy_eV_per_atom": 5.63, "band_gap_eV": 5.7, "gap_is_direct": false, "least_direct_gap_eV": 6.06, "density_g_per_cm3": 6.23, "volume_Å3_per_atom": 13.09, "magnetic_order": "none", "formation_energy_with_spin_orbit_eV_per_atom": -3.028, "band_gap_with_spin_orbit_eV": 5.69, "least_direct_gap_with_spin_orbit_eV": 6.0, "dimensions_of_bonding": 3, "is_polar": false, "nearest_neighbours_Å": {"B–O": 1.37, "Ga–O": 1.86, "Ga–F": 1.96, "Ra–F": 2.9}, "neighbours": {"Ra": "6 F at 2.90 Å and 6 O at 3.03 Å", "Ga": "3 O at 1.86 Å and 2 F at 1.96 Å", "B": "3 O at 1.37 Å", "O": "1 B at 1.37 Å, 1 Ga at 1.86 Å (B–O–Ga 124°) and 2 Ra at 3.03 Å", "F": "1 Ga at 1.96 Å and 3 Ra at 2.90 Å"}, "shortest_distances_of_other_pairs_Å": {"Ra–Ga": 3.78}, "lowest_mixture_of_other_formulas": [{"formula": "Ga2O3", "space_group": "C2/m", "share_of_atoms": 0.312, "formation_energy_eV_per_atom": -2.087, "structure_is_from": "the Materials Project"}, {"formula": "RaBOF3", "space_group": "P2_1/c", "share_of_atoms": 0.292, "formation_energy_eV_per_atom": -3.524, "structure_is_by_analogy": true}, {"formula": "Ra4B11O20F", "space_group": "Cmc2_1", "share_of_atoms": 0.25, "formation_energy_eV_per_atom": -2.875, "structure_is_by_analogy": true}, {"formula": "RaF2", "space_group": "Fm-3m", "share_of_atoms": 0.146, "formation_energy_eV_per_atom": -4.072}], "energy_above_that_mixture_meV_per_atom": -38}, "structure": {"cell": {"a": 4.947, "c": 9.881}, "sites": [["Ra", "2b", 0, 0, 0], ["Ga", "2c", "1/3", "2/3", 0.25], ["B", "2d", "2/3", "1/3", 0.25], ["O", "6h", 0.3815, 0.0637, 0.25], ["F", "4f", "1/3", "2/3", 0.0513]], "relaxed_in": "r²SCAN", "before_relaxation": {"source": "a guess, made by putting other elements into another crystal's structure, with its cell estimated from like compounds, by learned potentials and a fit to DFT's volumes", "space_group": "P6_3/m", "cell": {"a": 5.001, "c": 9.809}, "sites": [["Ra", "2b", 0, 0, 0], ["Ga", "2c", "1/3", "2/3", 0.25], ["B", "2d", "2/3", "1/3", 0.25], ["O", "6h", 0.3863, 0.0625, 0.25], ["F", "4f", "1/3", "2/3", 0.0475]]}}, "notes_on_the_results": {"notes": ["Through its 6 O and 6 F, Ra shares faces with 2 Ra, edges with 6 Ra and 6 Ga, and corners with 6 B. Through its 3 O and 2 F, Ga shares edges with 6 Ra, and corners with 3 B. Through its 3 O, B shares corners with 6 Ra and 3 Ga.", "The formation energy is relative to bcc Ra, α-Ga, α-rhombohedral B, O₂ molecules and F₂ molecules.", "The relaxed crystal is itself among the listed phases, one built by analogy with a form of BaGaBO₃F₂.", "No moments survive from a start with parallel spins.", "The band gap is indirect, from H to Γ. The least direct gap lies at Γ."]}, "run_times": {"relaxation_and_ground_state": ["The learned potential PET-MAD, first guess at the structure, which DFT may not use (16 atoms): 11 s on 4 vCPUs (AMD EPYC).", "r²SCAN single point, 3 runs (16 atoms): from 11 s (32 k-points) to 39 s (75 k-points, spin-polarised) on 4 vCPUs (Intel Xeon), summing to 84 s.", "r²SCAN relaxation (16 atoms, 75 k-points, 8 steps): 78 s on 4 vCPUs (Intel Xeon).", "r²SCAN single point with band energies (16 atoms, 75 k-points, bands at 69 k-points): 12 s on 16 vCPUs (Intel Xeon).", "r²SCAN single point with band energies (16 atoms, 75 k-points, bands at 18 k-points): 19 s on 4 vCPUs (Intel Xeon).", "r²SCAN+SOC single point with band energies (16 atoms, 32 k-points, bands at 11 k-points): 46 s on 16 vCPUs (Intel Xeon).", "Together these used 28 vCPU-minutes."]}}